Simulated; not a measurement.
{"film": "amorphous TiO₂", "guest": "Nb", "charge": "+5", "method": "Plane-wave PAW DFT in our DFT code, at Γ, in fixed periodic cells with one added atom of the guest. Many starts were proposed by a learned potential, and r²SCAN found every structure here, with a cutoff of 330 eV, coarse grids and a held total spin. Energies are single points at those structures, with a free spin and the program's search for lower electronic states, in r²SCAN, r²SCAN+rVV10 and PBEsol at 570 eV, and in HSE06 and DD-PBE0 at 510 eV. (The cutoffs are smooth, and the program's warnings quote their upper ends, 10% higher.) Another method may prefer another site, spin or path than r²SCAN's. DD-PBE0 is PBE0 with 1/ε∞ of exact exchange, here 0.18. A full shell with a wide gap was tested for a magnetic state only in r²SCAN. There is no spin–orbit coupling, and no thermal or zero-point term. A cell's highest filled and lowest empty Kohn–Sham levels are given where they lie at the guest, shifted for its images, which can put them outside the gap.", "cells": "The film is modelled by 6 periodic cells, with no surface, which were chosen from 8 for a low energy and a wide gap. First the learned potential PET-MAD-S 1.6 quenched them from the melt at a median rate of about 50 K/ps, with springs to keep hot anions from pairing. r²SCAN, in an earlier build of our DFT code, then aged each by keeping whichever of over 100 local disturbances lowered it, and r²SCAN+rVV10 relaxed it to zero stress. This record uses 3 of them.", "check_against_measurements": "This film and charge haven't been checked. In the method's main check, which it missed, singly charged ions' barriers in SiO₂ and As₂Se₃ were about a quarter too low. Six looser comparisons were from 56% too low to 31% too high, and four disputed or doubtful measurements were missed by factors of 2 to 9.", "known_errors": "Cells' barriers scatter by a median 21% of their mean. A missed chain leaves a barrier too high, and a missed site too low. Searched twice as hard from another seed, 11 barriers under 2.8 eV moved by a mean of 7% (37% at worst). Higher ones are usually too high: 11 moved by a mean of 12% (39% at worst), mostly downwards. The RPA, at r²SCAN's structures, differed from 113 full shells' barriers by a mean of 4%, and VASP's r²SCAN from 14 barriers by 1%. In cells four times as large, 9 barriers at charge +1 moved by a mean of 1.4%, and 3 other saddles weren't found again. Real films have rarer and deeper traps, and other defects, than a few small cells do.", "film_alone": {"atoms_in_a_cell": {"O": 72, "Ti": 36}, "density_g_per_cm3": 3.83, "r²SCAN_permittivity_at_Γ_as_a_median_of_three_cells": {"static": 33.0, "optical": 5.44}, "gap_at_Γ_eV": {"r²SCAN": 3.01, "r²SCAN+rVV10": 3.01, "PBEsol": 2.63, "HSE06": 4.2, "DD-PBE0": 4.3}}, "definitions": "A cell's barrier is the highest top on the lowest chain of hops found that takes the guest from its lowest site to a site at least 10 Å away, and counts from the lowest site. The search, in r²SCAN, pulled the guest from the low sites in many directions, ran elastic bands between some of them, converged the saddles that mattered, and relaxed to both sides of each. The other methods were run only at the first site and r²SCAN's one or two highest tops, so they can miss their own highest. It's that atom's own barrier, with no field and no other defect. The charge is the whole cell's, and the barrier has no correction for its images. The film's strain energy is that of its atoms as they stand, with the guest taken away, over the untouched film. Its lasting change compares the last site with the first, each emptied and relaxed. Two of the film's atoms count as bonded up to 0.33 Å over their covalent radii's sum, unless both are Si, Ge, B or P and they share two or more N, O or C neighbours. A bond is listed as broken or made only if their distance also changes by over 0.5 Å, and a metal's contacts with metals, Si or Ge aren't listed.", "this_charge's_mean_energy_over_the_stablest_at_mid-gap_eV": {"r²SCAN": 0.0, "HSE06": 0.0}, "methods_spread_percent_of_r²SCAN's": 8, "methods_agree_on_the_cells'_order": true, "rates": {"about": "log₁₀ of the rate a second of such a move, from each method's mean barrier, with an assumed prefactor of 10¹³ a second, no field, and the film and the charge unchanged. An error of 0.2 eV is 1.5 powers of ten at 400 °C.", "100 °C": {"r²SCAN": -34.9, "r²SCAN+rVV10": -35.4, "PBEsol": -31.3, "HSE06": -34.4, "DD-PBE0": -33.6, "r²SCAN's_slowest_and_fastest_cells": [-36.5, -32.1]}, "400 °C": {"r²SCAN": -13.6, "r²SCAN+rVV10": -13.8, "PBEsol": -11.6, "HSE06": -13.3, "DD-PBE0": -12.8, "r²SCAN's_slowest_and_fastest_cells": [-14.4, -12.0]}}, "by_cell": {"cell 1": {"search": "26 paths that a learned potential proposed, 618 pulls and 18 bands met 438 sites and 117 converged saddles, in 37,223 force calls, of which the last 4,923 gained little or nothing. It had gone on from a lower site that was found after it first ended.", "r²SCAN": {"lowest_site": {"film's_bonds_changed": {"broken": {"Ti–O": 13}, "made": {"Ti–O": 13}}, "neighbours_Å": "O 1.80, O 1.89, O 1.91, O 1.92, O 2.25", "guest's_Bader_charge_e": 2.84, "cell's_moment_μB": 0, "film's_strain_energy_eV": 9.66}, "highest_top": {"distance_from_the_lowest_site_Å": 4.2, "film's_bonds_changed_since_then": {"broken": {"Ti–O": 13}, "made": {"Ti–O": 11}}, "neighbours_Å": "O 1.81, O 1.92, O 1.99, O 2.03, O 2.05, O 2.72", "guest's_Bader_charge_e": 2.78, "cell's_moment_μB": 0, "film's_strain_energy_eV": 10.59, "atoms_within_3.6_Å_of_the_guest_xyz": "O -0.98 1.46 0.42; O 0.43 0.17 -1.86; O 1.54 1.27 0.05; O 0.69 -0.11 1.90; O -0.31 -1.98 0.43; O -1.92 -0.65 1.81; Ti 0.05 1.76 2.18; Ti 1.45 1.97 -1.67; Ti -0.48 -1.63 2.44; O -0.87 -2.12 -2.20; Ti 0.92 -1.47 -2.70; O 1.85 -2.32 -1.47; O -2.77 -0.05 -1.93; Ti -1.03 -3.35 -0.66"}, "hops": [{"top_eV": 3.28, "neighbours_at_the_top_Å": "O 1.83, O 1.92, O 2.02, O 2.04, O 2.04, O 2.15", "next_site_eV": 2.39, "neighbours_there_Å": "O 1.85, O 1.94, O 2.03, O 2.03, O 2.05, O 2.06", "guest_moves_Å": 2.1, "film's_largest_move_Å": 2.0, "lesser_sites_passed": 2}, {"top_eV": 3.09, "neighbours_at_the_top_Å": "O 1.84, O 1.91, O 2.00, O 2.04, O 2.08, O 2.09", "next_site_eV": 1.27, "neighbours_there_Å": "O 1.97, O 1.97, O 2.00, O 2.01, O 2.04, O 2.17, O 2.27", "guest_moves_Å": 1.0, "film's_largest_move_Å": 1.3}, {"top_eV": 3.34, "neighbours_at_the_top_Å": "O 1.81, O 1.92, O 1.99, O 2.03, O 2.05, O 2.72", "next_site_eV": 0.84, "neighbours_there_Å": "O 1.92, O 1.95, O 2.05, O 2.07, O 2.08, O 2.22, O 2.25", "guest_moves_Å": 4.6, "film's_largest_move_Å": 0.9, "lesser_sites_passed": 8}, {"top_eV": 2.1, "neighbours_at_the_top_Å": "O 1.87, O 1.90, O 1.93, O 1.98, O 2.11", "next_site_eV": 1.05, "neighbours_there_Å": "O 1.90, O 1.93, O 1.97, O 1.99, O 2.08, O 2.20", "guest_moves_Å": 3.1, "film's_largest_move_Å": 1.5, "lesser_sites_passed": 2}, {"top_eV": 2.88, "neighbours_at_the_top_Å": "O 1.83, O 1.90, O 1.94, O 2.10, O 2.15, O 2.34", "next_site_eV": 1.79, "neighbours_there_Å": "O 1.84, O 1.97, O 2.08, O 2.08, O 2.09, O 2.10, O 2.68, O 2.77", "guest_moves_Å": 2.6, "film's_largest_move_Å": 0.8, "lesser_sites_passed": 1}, {"top_eV": 2.73, "neighbours_at_the_top_Å": "O 1.84, O 1.88, O 2.00, O 2.02, O 2.04, O 2.76, O 2.88", "next_site_eV": 1.67, "guest_moves_Å": 1.4, "film's_largest_move_Å": 1.9, "lesser_sites_passed": 2}], "film's_bonds_changed_at_the_end": {"broken": {"Ti–O": 14}, "made": {"Ti–O": 18}}, "lasting_change_in_the_film_eV": -0.04}}, "cell 2": {"search": "310 pulls and 19 bands met 263 sites and 24 converged saddles, in 18,517 force calls, of which the last 3,348 gained little or nothing.", "r²SCAN": {"lowest_site": {"film's_bonds_changed": {"broken": {"Ti–O": 4}, "made": {"Ti–O": 2}}, "neighbours_Å": "O 1.84, O 1.96, O 2.11, O 2.12, O 2.12, O 2.26, O 2.32", "guest's_Bader_charge_e": 2.86, "cell's_moment_μB": 0, "film's_strain_energy_eV": 9.04, "atoms_within_3.6_Å_of_the_guest_xyz": "O 0.18 1.59 -0.90; O -1.40 0.48 1.29; O 2.02 -0.58 0.11; O -1.80 -0.15 -1.11; O 0.96 1.19 1.48; O -0.79 -2.10 -0.28; O 0.67 -0.52 -2.16; O 0.94 -2.28 1.64; Ti 0.96 1.47 -2.61; Ti -3.10 0.56 0.44; Ti 2.48 -0.91 -1.86; Ti -1.81 -1.94 -1.92; Ti 2.79 0.94 1.45; Ti -0.30 2.25 2.53; O -2.55 2.15 -0.71; O 2.65 1.09 -2.02; Ti -0.83 -3.22 1.27"}, "highest_top": {"distance_from_the_lowest_site_Å": 3.6, "film's_bonds_changed_since_then": {"broken": {"Ti–O": 8}, "made": {"Ti–O": 6}}, "neighbours_Å": "O 1.83, O 1.85, O 1.91, O 2.02, O 2.17, O 2.88", "guest's_Bader_charge_e": 2.81, "cell's_moment_μB": 0, "film's_strain_energy_eV": 10.87, "atoms_within_3.6_Å_of_the_guest_xyz": "O -1.32 -0.90 0.90; O 1.84 -0.08 0.06; O -0.82 0.89 -1.48; O 0.28 0.71 1.87; O -0.03 -1.60 -1.48; O 0.70 2.71 -0.65; Ti -1.06 -0.41 2.69; Ti -1.58 -0.85 -2.46; O -2.83 -0.44 -1.12; O -2.04 2.18 0.76; Ti -2.71 1.50 -0.70; Ti 2.19 0.79 2.19; Ti 0.61 2.04 -2.64; O 2.44 1.62 -1.96; O -0.14 -1.83 3.06"}, "hops": [{"top_eV": 3.66, "neighbours_at_the_top_Å": "O 1.83, O 1.85, O 1.91, O 2.02, O 2.17, O 2.88", "next_site_eV": 2.11, "guest_moves_Å": 4.4, "film's_largest_move_Å": 1.5, "lesser_sites_passed": 5}, {"top_eV": 2.77, "next_site_eV": 1.89, "neighbours_there_Å": "O 1.85, O 1.92, O 2.07, O 2.10, O 2.11, O 2.15", "guest_moves_Å": 0.6, "film's_largest_move_Å": 1.5, "lesser_sites_passed": 1}, {"top_eV": 2.61, "neighbours_at_the_top_Å": "O 1.87, O 1.93, O 1.95, O 1.99, O 2.06", "next_site_eV": 1.69, "neighbours_there_Å": "O 1.89, O 2.02, O 2.04, O 2.07, O 2.09, O 2.12, O 2.59, O 2.70", "guest_moves_Å": 2.1, "film's_largest_move_Å": 1.4, "lesser_sites_passed": 2}, {"top_eV": 2.88, "next_site_eV": 0.77, "neighbours_there_Å": "O 1.84, O 1.86, O 1.96, O 1.99, O 2.01", "guest_moves_Å": 2.6, "film's_largest_move_Å": 2.0, "lesser_sites_passed": 5}, {"top_eV": 3.28, "top_is": "the highest point of a pull or a band, as no saddle converged", "neighbours_at_the_top_Å": "O 1.81, O 1.90, O 1.90, O 2.07, O 2.13", "next_site_eV": 0.78, "neighbours_there_Å": "O 1.88, O 1.93, O 1.94, O 2.03, O 2.06, O 2.17", "guest_moves_Å": 0.8, "film's_largest_move_Å": 1.2, "lesser_sites_passed": 2}, {"top_eV": 3.54, "top_is": "the highest point of a pull or a band, as no saddle converged", "neighbours_at_the_top_Å": "O 1.75, O 1.86, O 1.96, O 1.96, O 2.83", "next_site_eV": 0.78, "neighbours_there_Å": "O 1.89, O 1.90, O 2.00, O 2.02, O 2.07, O 2.17", "guest_moves_Å": 3.4, "film's_largest_move_Å": 3.7, "lesser_sites_passed": 4}], "film's_bonds_changed_at_the_end": {"broken": {"Ti–O": 11}, "made": {"Ti–O": 13}}, "lasting_change_in_the_film_eV": 1.34}}}, "doubts": ["Some of these results are doubtful; see the notes after them."], "notes_on_the_results": {"doubts": ["In cell 2 the guest leaves the film damaged, so a lower way probably exists, which may be a collective one.", "In cell 3 the guest leaves the film damaged, so a lower way probably exists, which may be a collective one."]}, "run_times": ["further relaxations at one charge, in r²SCAN at the searches' cutoff, in our DFT code, 3 runs (109 atoms): 82 to 104 s each on one H100.", "a stretch of the search for hops, in r²SCAN at the searches' cutoff, in our DFT code, 13 runs (109 atoms): 323 to 1,743 s each on one H100.", "searches for saddles and their ends with a learned potential, and not DFT, 10 runs (109 atoms): 337 to 913 s each on one shared H100.", "saddles from proposed paths, in r²SCAN at the searches' cutoff, in our DFT code, 3 runs (109 atoms): 142 to 350 s each on one H100.", "bands that could complete a lower chain, in r²SCAN at the searches' cutoff, in our DFT code, 4 runs (109 atoms): 42 to 59 s each on one H100.", "relaxations of the film with the guest taken out, in r²SCAN at the searches' cutoff, in our DFT code, 5 runs (108 atoms): 555 to 870 s each on 4 vCPUs (AMD EPYC 9755).", "single points in r²SCAN, with the search for lower states, in our DFT code, 14 runs (108 to 109 atoms): 125 to 1,602 s each on 8 vCPUs (AMD EPYC 9755).", "single points in r²SCAN, then r²SCAN+rVV10, then PBEsol, with the search for lower states, in our DFT code, 9 runs (109 atoms): 135 to 239 s each on 8 vCPUs (AMD EPYC 9755).", "single points in HSE06, then DD-PBE0, with the search for lower states, in our DFT code, 9 runs (109 atoms): 15 to 32 s each on one H100."]}